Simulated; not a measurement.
{"series": "Al(Me-amd)(CH3)* (Me-amd is N,N'-dimethylacetamidinate, C4H9N2), on the clean faces of conductors", "what_changes": "the face", "about": "These values are gathered from the members' own records, and the series may have further members that aren't given here. A pair of members is compared in the methods that have both. The methods disagree on it if two put it in opposite orders, each by more than any stated margin, and it's otherwise too close to tell if one is within that margin. Signs are counted likewise. A percentage is null where the mean size is within the margin. Agreement between methods doesn't show that they're right.", "quantities": [{"quantity": "the energy of Al(solid) + 5 CH4(g) + 2 NH3(g) → Al(Me-amd)(CH3)* + 7 H2(g), in eV", "methods_and_checks": ["Plane-wave PAW DFT. rev-vdW-DF2 made the structures and vibrations, from starts that learned potentials proposed, and r²SCAN+rVV10, optB88-vdW and RPBE are single points on those structures. optB88-vdW is close kin to rev-vdW-DF2, so their agreement shows little, and RPBE has no dispersion, so it binds large fragments too weakly. A star marks what is adsorbed. Each fragment is alone in its cell on a clean face, where a film that grows is crowded and rough. Energies are electronic, with no zero-point energy unless they say so. Against 9 binding energies of H, O and small molecules on Ru, Rh and Ir, derived from measurements, the mean absolute error was 0.33 eV (29% of the mean size) in rev-vdW-DF2, 0.49 (43%) in r²SCAN+rVV10, 0.33 (29%) in optB88-vdW and 0.29 (25%) in RPBE. In rev-vdW-DF2, all of them were too strong. RPBE's error is mostly that of NH₃ and two alkanes, which it binds too weakly or not at all. In rev-vdW-DF2, 7 differences between them of over 0.2 eV (0.61 on average) were 25% off, and 100% had the right sign. So rev-vdW-DF2 missed our pass mark (0.2 eV and 25%, with differences under 50% off and 85% right in sign). Trends between faces are barely tested. No measured case had a halogen, a precursor or a large ligand, or was on Mo or a compound. In all 26 whole reactions that were checked against tabulated enthalpies (of metal halides, carbonyls and RuO₄), all four methods put the way from the gaseous precursor to the film too far uphill, by a mean 1.6 to 1.9 eV a molecule (47% to 57% of the mean size). Their spread doesn't show this error, and how it's shared among the steps is unknown."], "members": [{"member": "Al₃Sc(111)", "rev-vdW-DF2": 2.78, "r²SCAN+rVV10": 3.35, "optB88-vdW": 2.47, "RPBE": 4.9}, {"member": "Co(0001)", "rev-vdW-DF2": 2.32, "r²SCAN+rVV10": 2.75, "optB88-vdW": 2.01, "RPBE": 4.97}, {"member": "CoAl(110)", "rev-vdW-DF2": 2.13, "r²SCAN+rVV10": 2.52, "optB88-vdW": 1.86, "RPBE": 4.51}, {"member": "Cu(111)", "rev-vdW-DF2": 2.73, "r²SCAN+rVV10": 3.11, "optB88-vdW": 2.35, "RPBE": 4.94}, {"member": "IrAl(110)", "rev-vdW-DF2": 1.78, "r²SCAN+rVV10": 2.21, "optB88-vdW": 1.45, "RPBE": 4.06}, {"member": "Ni(111)", "rev-vdW-DF2": 2.0, "r²SCAN+rVV10": 2.51, "optB88-vdW": 1.73, "RPBE": 4.99}, {"member": "NiAl(100)", "rev-vdW-DF2": 1.24, "r²SCAN+rVV10": 1.71, "optB88-vdW": 0.85, "RPBE": 3.77}, {"member": "NiAl(110)", "rev-vdW-DF2": 2.49, "r²SCAN+rVV10": 2.96, "optB88-vdW": 2.18, "RPBE": 4.72}, {"member": "Ni₂Al₃(10-11)", "rev-vdW-DF2": 1.79, "r²SCAN+rVV10": 2.32, "optB88-vdW": 1.41, "RPBE": 4.19}, {"member": "Rh(111)", "rev-vdW-DF2": 1.3, "r²SCAN+rVV10": 1.54, "optB88-vdW": 1.06, "RPBE": 4.34}, {"member": "RhAl(110)", "rev-vdW-DF2": 2.08, "r²SCAN+rVV10": 2.55, "optB88-vdW": 1.75, "RPBE": 4.34}, {"member": "Ru(0001)", "rev-vdW-DF2": 1.39, "r²SCAN+rVV10": 1.71, "optB88-vdW": 1.19, "RPBE": 4.43}, {"member": "Ru(10-11)", "rev-vdW-DF2": 0.82, "r²SCAN+rVV10": 1.09, "optB88-vdW": 0.67, "RPBE": 3.83}, {"member": "Ru(10-15)", "note": "In DFT 2 of its 5 starts didn't stay whole, and the lowest of those became Al(CH3)* + Me-amd*, so this minimum may be a high and short-lived one, whose energy is no guide to how strongly the face binds it.", "rev-vdW-DF2": 0.6, "r²SCAN+rVV10": 0.84, "optB88-vdW": 0.44, "RPBE": 3.35}, {"member": "RuAl(100)", "rev-vdW-DF2": 2.75, "r²SCAN+rVV10": 3.6, "optB88-vdW": 2.33, "RPBE": 5.09}, {"member": "RuAl(110)", "rev-vdW-DF2": 1.95, "r²SCAN+rVV10": 2.37, "optB88-vdW": 1.68, "RPBE": 4.38}, {"member": "η₂-CuAl(001)", "rev-vdW-DF2": 1.92, "r²SCAN+rVV10": 2.46, "optB88-vdW": 1.51, "RPBE": 4.4}, {"member": "θ-CuAl₂(001)", "rev-vdW-DF2": 2.52, "r²SCAN+rVV10": 3.1, "optB88-vdW": 2.13, "RPBE": 4.87}, {"member": "θ-CuAl₂(101)", "rev-vdW-DF2": 2.78, "r²SCAN+rVV10": 3.12, "optB88-vdW": 2.48, "RPBE": 4.91}], "agreement": {"margin": 0.05, "all methods but RPBE": {"on_each_member's_sign": {"agree": 19, "disagree": 0}, "on_each_pair's_order": {"agree": 152, "disagree": 4, "too_close_to_tell": 15}}, "all methods": {"on_each_member's_sign": {"agree": 19, "disagree": 0}, "on_each_pair's_order": {"agree": 128, "disagree": 21, "too_close_to_tell": 22}}, "r²SCAN+rVV10 against rev-vdW-DF2": {"on_each_member's_sign": {"agree": 19, "disagree": 0}, "on_each_pair's_order": {"agree": 152, "disagree": 1, "too_close_to_tell": 18}, "mean_difference": 0.445, "mean_absolute_difference_as_percent_of_the_mean_size": 22.6, "mean_absolute_difference_in_changes_between_members_as_percent_of_their_mean_size": 20.7}, "optB88-vdW against rev-vdW-DF2": {"on_each_member's_sign": {"agree": 19, "disagree": 0}, "on_each_pair's_order": {"agree": 159, "disagree": 0, "too_close_to_tell": 12}, "mean_difference": -0.306, "mean_absolute_difference_as_percent_of_the_mean_size": 15.6, "mean_absolute_difference_in_changes_between_members_as_percent_of_their_mean_size": 12.1}, "RPBE against rev-vdW-DF2": {"on_each_member's_sign": {"agree": 19, "disagree": 0}, "on_each_pair's_order": {"agree": 133, "disagree": 17, "too_close_to_tell": 21}, "mean_difference": 2.51, "mean_absolute_difference_as_percent_of_the_mean_size": 127.4, "mean_absolute_difference_in_changes_between_members_as_percent_of_their_mean_size": 46.9}}}]}